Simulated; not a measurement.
{"material": "amorphous SiO₂/largely crystalline HfO₂ with an oxide layer of 75% Sc and 25% Ba", "family": "dipole layers between amorphous silica and largely crystalline hafnia", "design": {"dopant": "Ba", "codopant": "Sc", "share": 75}, "added_cations_1e14_per_cm2": {"Ba": 1.81, "Sc": 5.44}, "method": "Learned potentials made this structure. NEP89 quenched the two films, and PET-MAD relaxed them, and then, with every mass set to 25 u, melted the middle of the stack at 5000 K, held it at 3200 K for 4.5 ps, cooled it to 1400 K in 9 ps and then to 100 K, and relaxed it. r²SCAN at 500 eV (PAW, Γ point, dipole correction) then relaxed it for up to 12 steps, towards 0.12 eV/Å. Atoms tagged 0 stayed where the potentials put them, and those tagged 2 moved as one body. The undoped stacks' and crystalline oxides' values were calculated beforehand in the DFT code, with the same PAW files. A threshold shift is the vacuum step of a blank, which is the same stack with a layer of HfO₂, less this stack's.", "check_against_measurements": "This method missed its check: for six elements, differences between mean shifts were 0.32 V off, where 0.25 was allowed and predicting no change gives 0.44. That supports a large change's direction, and not its size. The other quantities are unchecked. No measured shift was compared for Ba. Measured with Sc alone, in other stacks: −0.05 V for a whole film of its oxide, with fixed charge taken out (Adachi et al., ECS Transactions 11(4), 157, 2007).", "limits": "There is no silicon channel, gate metal or fixed charge, and the layer was put at the interface by hand. The potentials have no explicit long-range electrostatics. PET-MAD's energies favour large dipoles more than r²SCAN's do, so it probably exaggerates differences between layers. The slab's free faces can set its gap. The melt's height is fixed by an assumed volume for each oxide, which the added thickness mostly repeats.", "note": "This is one small glass. Its step scatters from glass to glass by 0.6 to 1.2 V, depending on the layer, so only the mean of many is a prediction. A state's shares are as the DFT code divides it among the atoms, and another division would give other shares.", "zero_of_the_shifts": "The blank only adds HfO₂ to HfO₂, which should shift nothing, yet its vacuum step lies 0.26 ± 0.05 V from that of the stack with no layer, for an unknown cause. So the zero of these shifts is unsure by about that much, and those from the blank were mostly more negative than the measured ones.", "threshold_shift_of_all_cells_V": {"mean": -0.555, "standard_error": 0.081, "cells": 128, "mean_from_the_stack_with_no_layer": -0.291}, "r2SCAN": {"vacuum_step_hafnia_less_silica_eV": -0.913, "slab_gap_eV": 3.575, "highest_filled_state_shares": {"O": 0.95, "Si": 0.0, "Hf": 0.05, "Sc": 0.0, "Ba": 0.0}, "lowest_empty_state_shares": {"O": 0.27, "Si": 0.02, "Hf": 0.0, "Sc": 0.7, "Ba": 0.01}, "threshold_shift_V": -0.587, "largest_force_left_eV_per_angstrom": 0.111, "dopants": {"Ba": {"effective_coordination_number": 7.09, "oxygen_bond_angstrom": 2.871, "share_of_its_oxygens_on_Si": 0.71, "share_of_its_oxygens_on_Hf": 0.79}, "Sc": {"effective_coordination_number": 4.55, "oxygen_bond_angstrom": 2.067, "share_of_its_oxygens_on_Si": 0.58, "share_of_its_oxygens_on_Hf": 0.58}}, "Si_O_Si_bridges": 38, "oxygens_on_one_Si": 20, "O_O_bonds": 0}, "structure_from_the_learned_potentials": {"cell_angstrom": [10.5, 10.5, 29.0], "elements": "O Si O O O O Si O O O Si O O O Si O O Si O Si O Si O O O Si O Si Si O Si Si O O O O Si O O O O O Si O O O O O Si Si Si Si O O O O O O O O Si O O Si Si Si O O Si O Si O O Hf O Hf Hf Hf Hf O Hf O Hf Hf O O Hf O Hf O Hf O Hf O O Hf O O O Hf O Hf O O O O O O O O O O Hf O O O O O O O O O O O Hf Hf Hf O Hf O O Hf O O O O Hf O Hf O Hf O O O Sc Sc Sc Sc O Ba Ba O O O O O O O Sc Sc O O O", "tags": "0101000010011010010001010111010000100011110111101101010110111110100100111122112212211212121122221111122122211221212221111222122111121211122221211111111111111111111", "positions_angstrom": [[2.121, 7.28, 5.217], [6.837, 9.305, 9.701], [10.264, 1.556, 7.952], [9.214, 0.187, 15.086], [2.691, 8.242, 7.706], [8.355, 8.876, 6.771], [4.831, 10.38, 6.1], [0.05, 10.174, 5.991], [10.446, 5.076, 13.971], [6.27, 8.581, 8.339], [0.687, 0.964, 6.728], [4.46, 9.186, 11.756], [1.356, 2.464, 9.945], [10.127, 7.461, 5.588], [0.838, 7.322, 11.121], [0.096, 8.623, 8.004], [5.405, 4.219, 6.366], [5.724, 5.25, 10.126], [1.073, 3.748, 7.556], [0.381, 2.865, 8.711], [3.674, 9.359, 5.522], [10.327, 10.227, 16.197], [3.021, 3.514, 5.693], [6.797, 8.35, 11.013], [0.8, 4.905, 5.233], [8.315, 1.561, 15.101], [5.053, 6.518, 10.929], [8.442, 3.851, 10.523], [0.868, 6.426, 5.8], [7.371, 5.055, 10.165], [1.425, 3.586, 5.981], [3.498, 0.993, 8.323], [4.831, 1.484, 5.626], [4.603, 10.494, 7.693], [8.372, 9.788, 9.546], [6.742, 6.724, 6.609], [9.913, 8.779, 6.541], [4.023, 2.496, 7.925], [3.341, 0.552, 9.935], [0.946, 5.809, 11.642], [6.766, 4.667, 13.008], [3.453, 6.592, 14.627], [6.857, 8.356, 6.853], [4.983, 3.939, 10.764], [1.418, 8.434, 12.141], [9.577, 3.66, 9.373], [9.348, 4.192, 11.937], [1.055, 6.288, 7.419], [2.963, 6.001, 16.045], [5.486, 7.807, 11.826], [1.317, 7.613, 8.309], [0.277, 9.393, 12.952], [0.813, 2.128, 5.578], [4.34, 3.889, 13.509], [2.126, 0.716, 7.471], [4.471, 1.438, 12.021], [7.59, 2.583, 10.98], [6.137, 9.443, 5.857], [0.578, 10.19, 9.841], [1.734, 7.275, 9.799], [4.588, 0.158, 11.007], [1.304, 0.127, 13.287], [3.959, 4.671, 16.205], [5.452, 5.758, 6.98], [9.721, 9.484, 10.36], [3.242, 7.932, 6.188], [4.287, 6.706, 6.373], [5.925, 0.103, 10.106], [4.372, 2.923, 6.382], [5.309, 5.519, 8.586], [0.368, 4.584, 12.493], [9.872, 7.868, 10.641], [2.882, 1.597, 18.829], [7.73, 5.742, 17.046], [2.557, 3.359, 21.762], [4.307, 4.773, 22.248], [4.897, 5.931, 18.151], [9.443, 3.403, 19.681], [4.307, 10.02, 22.262], [6.061, 5.885, 21.968], [6.09, 8.516, 19.661], [9.556, 3.355, 21.766], [0.807, 4.77, 22.248], [2.621, 8.366, 19.653], [9.318, 4.444, 17.96], [2.557, 0.633, 21.966], [0.501, 5.734, 18.093], [4.306, 8.646, 23.733], [1.096, 0.461, 18.558], [7.803, 3.397, 23.721], [4.34, 0.329, 18.071], [7.774, 4.54, 20.198], [9.558, 2.104, 23.35], [2.556, 8.607, 21.778], [4.303, 3.401, 23.719], [0.808, 10.018, 22.262], [1.102, 9.8, 20.119], [7.436, 1.498, 16.482], [0.51, 2.13, 19.449], [8.398, 4.352, 14.117], [4.35, 1.165, 16.241], [7.809, 4.771, 22.251], [0.806, 6.205, 23.779], [7.615, 9.784, 20.062], [4.308, 0.962, 23.778], [6.054, 3.36, 21.764], [6.054, 8.608, 21.778], [6.02, 9.643, 17.953], [9.485, 6.834, 17.199], [0.808, 0.96, 23.78], [0.81, 3.399, 23.719], [9.784, 10.202, 11.868], [2.557, 7.352, 23.357], [4.303, 4.296, 19.809], [7.812, 6.204, 23.782], [9.557, 0.628, 21.97], [6.059, 0.633, 21.968], [0.686, 4.614, 20.094], [6.84, 4.152, 15.522], [6.724, 6.844, 18.621], [1.231, 7.109, 19.228], [9.558, 5.883, 21.964], [9.555, 8.604, 21.777], [4.307, 6.206, 23.777], [6.261, 3.28, 19.701], [7.806, 10.018, 22.264], [6.057, 2.108, 23.349], [9.652, 10.352, 17.723], [2.349, 3.375, 19.575], [5.893, 6.422, 16.293], [1.316, 5.912, 16.099], [2.558, 2.109, 23.348], [4.389, 9.8, 20.07], [2.556, 5.885, 21.963], [8.364, 6.079, 15.096], [2.675, 9.605, 17.98], [5.371, 5.567, 14.456], [7.807, 0.959, 23.783], [9.559, 7.351, 23.357], [0.807, 8.646, 23.733], [6.059, 7.354, 23.359], [6.257, 4.309, 17.956], [7.802, 8.645, 23.735], [9.374, 2.808, 15.058], [6.242, 2.784, 12.385], [5.755, 2.686, 16.526], [10.192, 7.043, 15.231], [7.703, 0.378, 18.37], [4.372, 7.213, 19.663], [3.146, 9.309, 14.907], [1.67, 3.024, 15.379], [7.979, 2.052, 19.471], [9.93, 8.28, 13.696], [1.042, 0.81, 16.44], [0.558, 8.835, 15.896], [7.316, 1.921, 13.86], [5.634, 7.319, 13.339], [5.655, 1.813, 18.478], [1.244, 0.878, 11.148], [3.451, 3.381, 11.92], [1.46, 3.383, 12.539], [3.35, 6.942, 17.305], [1.917, 4.228, 17.888]]}, "structure_after_r2SCAN": {"cell_angstrom": [10.5, 10.5, 29.0], "elements": "O Si O O O O Si O O O Si O O O Si O O Si O Si O Si O O O Si O Si Si O Si Si O O O O Si O O O O O Si O O O O O Si Si Si Si O O O O O O O O Si O O Si Si Si O O Si O Si O O Hf O Hf Hf Hf Hf O Hf O Hf Hf O O Hf O Hf O Hf O Hf O O Hf O O O Hf O Hf O O O O O O O O O O Hf O O O O O O O O O O O Hf Hf Hf O Hf O O Hf O O O O Hf O Hf O Hf O O O Sc Sc Sc Sc O Ba Ba O O O O O O O Sc Sc O O O", "tags": "0101000010011010010001010111010000100011110111101101010110111110100100111122112212211212121122221111122122211221212221111222122111121211122221211111111111111111111", "positions_angstrom": [[2.121, 7.28, 5.217], [6.831, 9.375, 9.67], [10.264, 1.556, 7.952], [9.114, 0.381, 15.082], [2.691, 8.242, 7.706], [8.355, 8.876, 6.771], [4.831, 10.38, 6.1], [0.05, 10.174, 5.991], [10.356, 5.206, 13.935], [6.27, 8.581, 8.339], [0.687, 0.964, 6.728], [4.47, 9.258, 11.711], [1.341, 2.485, 9.962], [10.127, 7.461, 5.588], [0.763, 7.393, 11.103], [0.096, 8.623, 8.004], [5.405, 4.219, 6.366], [5.742, 5.32, 10.13], [1.073, 3.748, 7.556], [0.381, 2.865, 8.711], [3.674, 9.359, 5.522], [10.215, 10.417, 16.194], [3.021, 3.514, 5.693], [6.828, 8.463, 11.01], [0.8, 4.905, 5.233], [8.252, 1.77, 15.141], [5.1, 6.618, 10.894], [8.432, 3.881, 10.496], [0.868, 6.426, 5.8], [7.385, 5.112, 10.15], [1.425, 3.586, 5.981], [3.498, 0.993, 8.323], [4.831, 1.484, 5.626], [4.603, 10.494, 7.693], [8.356, 9.874, 9.469], [6.742, 6.724, 6.609], [9.913, 8.779, 6.541], [4.023, 2.496, 7.925], [3.33, 0.574, 9.926], [0.836, 5.871, 11.58], [6.729, 4.803, 12.955], [3.374, 6.66, 14.484], [6.857, 8.356, 6.853], [4.976, 4.037, 10.793], [1.297, 8.488, 12.161], [9.574, 3.677, 9.352], [9.316, 4.195, 11.923], [1.055, 6.288, 7.419], [2.878, 6.189, 15.941], [5.51, 7.908, 11.799], [1.317, 7.613, 8.309], [0.176, 9.493, 12.934], [0.813, 2.128, 5.578], [4.32, 3.953, 13.504], [2.126, 0.716, 7.471], [4.471, 1.523, 11.976], [7.538, 2.637, 10.926], [6.137, 9.443, 5.857], [0.572, 10.229, 9.792], [1.712, 7.344, 9.816], [4.598, 0.228, 10.984], [1.22, 0.217, 13.257], [3.858, 4.863, 16.222], [5.452, 5.758, 6.98], [9.693, 9.554, 10.293], [3.242, 7.932, 6.188], [4.287, 6.706, 6.373], [5.916, 0.176, 10.055], [4.372, 2.923, 6.382], [5.309, 5.519, 8.586], [0.304, 4.666, 12.483], [9.814, 7.942, 10.589], [2.753, 1.861, 18.839], [7.64, 5.98, 17.03], [2.416, 3.616, 21.749], [4.167, 5.03, 22.235], [4.78, 6.194, 18.059], [9.314, 3.668, 19.668], [4.166, 10.277, 22.248], [5.921, 6.142, 21.954], [5.96, 8.761, 19.638], [9.415, 3.612, 21.753], [0.666, 5.028, 22.235], [2.5, 8.648, 19.659], [9.197, 4.699, 17.943], [2.416, 0.89, 21.952], [0.399, 5.98, 18.06], [4.165, 8.903, 23.72], [0.974, 0.725, 18.546], [7.662, 3.655, 23.707], [4.221, 0.6, 18.1], [7.648, 4.808, 20.182], [9.417, 2.361, 23.336], [2.416, 8.864, 21.765], [4.163, 3.658, 23.705], [0.668, 10.276, 22.248], [0.967, 10.067, 20.098], [7.292, 1.691, 16.463], [0.383, 2.407, 19.406], [8.326, 4.462, 14.113], [4.208, 1.435, 16.269], [7.668, 5.028, 22.238], [0.666, 6.462, 23.765], [7.474, 10.035, 20.05], [4.167, 1.219, 23.765], [5.914, 3.618, 21.751], [5.914, 8.865, 21.765], [5.882, 9.894, 17.947], [9.383, 7.08, 17.161], [0.667, 1.218, 23.766], [0.669, 3.656, 23.705], [9.747, 10.292, 11.791], [2.417, 7.609, 23.344], [4.172, 4.562, 19.795], [7.672, 6.462, 23.768], [9.416, 0.885, 21.957], [5.919, 0.89, 21.954], [0.55, 4.894, 20.066], [6.715, 4.317, 15.479], [6.6, 7.105, 18.563], [1.18, 7.351, 19.16], [9.418, 6.14, 21.95], [9.415, 8.861, 21.763], [4.166, 6.463, 23.764], [6.138, 3.557, 19.689], [7.665, 10.275, 22.25], [5.917, 2.366, 23.335], [9.538, 10.592, 17.71], [2.223, 3.644, 19.562], [5.82, 6.617, 16.219], [1.231, 6.138, 16.05], [2.417, 2.366, 23.334], [4.258, 10.064, 20.069], [2.415, 6.142, 21.949], [8.278, 6.209, 15.074], [2.562, 9.858, 17.972], [5.329, 5.709, 14.396], [7.667, 1.217, 23.77], [9.418, 7.608, 23.344], [0.667, 8.903, 23.72], [5.918, 7.611, 23.346], [6.143, 4.557, 17.933], [7.662, 8.902, 23.721], [9.316, 3.008, 15.195], [6.204, 2.911, 12.344], [5.628, 2.931, 16.531], [10.071, 7.205, 15.189], [7.568, 0.635, 18.363], [4.23, 7.486, 19.562], [2.967, 9.476, 15.128], [1.629, 3.196, 15.388], [7.856, 2.324, 19.444], [9.761, 8.448, 13.687], [0.955, 0.978, 16.414], [0.43, 9.019, 15.88], [7.367, 2.182, 13.835], [5.661, 7.423, 13.307], [5.546, 2.061, 18.493], [1.238, 0.87, 11.132], [3.413, 3.481, 11.926], [1.443, 3.516, 12.573], [3.303, 7.238, 17.105], [1.815, 4.487, 17.87]]}, "run_times": ["melt and quench of 2 cells with the learned potential PET-MAD, 64 runs (163 atoms): 2,089 to 5,390 s each on 4 vCPUs (AMD EPYC, Intel Xeon).", "r²SCAN relaxation, 128 runs (163 atoms): 116 to 1,160 s each on 16 vCPUs (AMD EPYC, Intel Xeon).", "HSE06 single point, 4 runs (163 atoms): 442 to 1,558 s each on 16 vCPUs (AMD EPYC, Intel Xeon)."]}